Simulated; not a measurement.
{"formula": "La5Ir2Ag2", "space_group": "Cmce", "property": "relaxed structure and formation energy", "method": {"name": "r²SCAN", "program": "dft", "known_error": "On alloys and other crystals with few anions or none in our tests, it missed measured formation enthalpies by 0.05 eV per atom and volumes by 1.5% on average. Its competing phases and elements may have used any of our builds. Put on one zero, their energies agreed within 0.13 meV per atom in nine of ten, but about one magnetic run in fifty ended in another state."}, "notes": ["A learned potential took the relaxation's first steps, and DFT finished it. No distortion of lower symmetry was looked for, except any that an order of spins or orbitals brings, so the crystal may be unstable against one.", "The values with spin–orbit coupling rest on a further run, with no atom moved. All the others leave it out.", "The hull is built from a list of measured and predicted phases of these elements, in the same method. Most of those were relaxed by a learned potential and then loosely by DFT, which in a few left the potential's cell as it was.", "In our tests the cohesive energies of 22 transition metals missed by 0.4 eV per atom on average, and a compound carries its elements' errors in proportion.", "The states at the Fermi level are averaged over about 0.1 eV.", "A label such as La1 counts that element's sites, in the structure's order.", "The formation energy is relative to double hcp La, fcc Ir and fcc Ag.", "Our list of phases has no other structure of this formula, so none was compared."], "structure": {"cell": {"a": 15.867, "b": 7.879, "c": 8.047}, "sites": [["La", "4a", 0, 0, 0], ["La", "16g", 0.1228, 0.1681, 0.3304], ["Ir", "8f", 0, 0.1367, 0.6336], ["Ag", "8d", 0.2118, 0, 0]], "relaxed_in": "r²SCAN", "before_relaxation": {"source": "a calculated one from the Alexandria database", "space_group": "Cmce", "cell": {"a": 15.976, "b": 7.931, "c": 8.031}, "sites": [["La", "4a", 0, 0, 0], ["La", "16g", 0.1221, 0.169, 0.3308], ["Ir", "8f", 0, 0.1355, 0.6336], ["Ag", "8d", 0.2116, 0, 0]]}}, "values": {"formation_energy_eV_per_atom": -0.521, "energy_above_hull_meV_per_atom": 45, "cohesive_energy_eV_per_atom": 4.93, "band_gap_eV": 0.0, "states_at_fermi_level_per_eV_per_atom": 1.05, "unenhanced_sommerfeld_coefficient_mJ_per_K2_per_mol_of_atoms": 2.47, "density_g_per_cm3": 8.55, "volume_Å3_per_atom": 27.94, "magnetic_order": "none", "formation_energy_with_spin_orbit_eV_per_atom": -0.512, "band_gap_with_spin_orbit_eV": 0.0, "states_at_fermi_level_with_spin_orbit_per_eV_per_atom": 1.02, "dimensions_of_bonding": 3, "is_polar": false, "nearest_neighbours_Å": {"La–Ir": 2.94, "La–Ag": 3.24}, "neighbours": {"La1": "4 Ir (2 at 3.06 and 2 at 3.14 Å), 2 Ag at 3.36 Å and 8 La (4 at 3.53 and 4 at 3.55 Å)", "La2": "3 Ir (1 at 2.94, 1 at 3.11 and 1 at 3.13 Å), 3 Ag (1 at 3.24, 1 at 3.27 and 1 at 3.29 Å) and 4 La at 3.53 to 3.90 Å", "Ir": "8 La at 2.94 to 3.14 Å and 1 Ir at 3.04 Å", "Ag": "7 La at 3.24 to 3.36 Å"}, "lowest_mixture_of_other_formulas": [{"formula": "La4Ir2Ag", "space_group": "Pnma", "share_of_atoms": 0.691, "formation_energy_eV_per_atom": -0.65, "structure_is_by_analogy": true}, {"formula": "La5IrAg2", "space_group": "Pnma", "share_of_atoms": 0.198, "formation_energy_eV_per_atom": -0.418, "structure_is_by_analogy": true}, {"formula": "LaAg2", "space_group": "Imma", "share_of_atoms": 0.111, "formation_energy_eV_per_atom": -0.3, "structure_is_from": "the Materials Project"}], "energy_above_that_mixture_meV_per_atom": 45}, "notes_on_the_results": {"notes": ["No lower state came from starting with parallel or opposed spins."]}, "run_times": {"relaxation_and_ground_state": ["The learned potential PET-MAD, first guess at the structure, which DFT may not use (18 atoms): 12 s on 4 vCPUs (Intel Xeon).", "r²SCAN single point, 2 runs (18 atoms): 16 s (90 k-points, light settings) and 24 s (3×3×3 k-mesh, spin-polarised) on 4 vCPUs (AMD EPYC).", "r²SCAN single point, 16 runs (18 atoms): from 14 s to 68 s (both of those: 90 k-points, spin-polarised, light settings) on 16 vCPUs, summing to 7.9 min.", "r²SCAN relaxation (18 atoms, 90 k-points, 6 steps): 29 s on 16 vCPUs (AMD EPYC).", "r²SCAN single point with band energies (18 atoms, 90 k-points, bands at 98 k-points): 30 s on 16 vCPUs (AMD EPYC).", "r²SCAN single point with density of states (18 atoms, 36 k-points, 288-point k-mesh for the density of states): 21 s on 16 vCPUs (Intel Xeon).", "r²SCAN+SOC single point with density of states (18 atoms, 36 k-points, 288-point k-mesh for the density of states): 75 s on 16 vCPUs (AMD EPYC).", "Together these used 2.8 vCPU-hours."]}}